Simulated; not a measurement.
{"step": "AlI3* → AlI2* + I*", "covered_by": "I*, 5 in the cell, or 4.9 a nm²", "face": "RhAl(110)", "about": "Part of a network of reactions for the thermal atomic layer deposition of RhAl on itself. The slab was cut from the crystal at rev-vdW-DF2's lattice (a = 2.990 Å), and is 6.4 Å thick, with its lowest 50% of atoms held and Al and Rh outermost. In rev-vdW-DF2 it had the lowest surface energy of 8 endings of 5 low-index faces that aren't polar, each in its smallest cell, at chemical potentials midway between those of the film's equilibria with its two neighbouring solids. In rev-vdW-DF2's tests of this slab with Cl, CO and an adatom, a finer k-mesh than the energies' moved an energy of adsorption by up to 0.04 eV (2.3%), a wider cell (where the site was the same) by 0.009 eV (0.5%), and more held layers by 0.06 eV (3.7%), where the percentages are of those energies' mean size.", "method": "Plane-wave PAW DFT in our DFT code. rev-vdW-DF2 made the structures and vibrations, from starts that learned potentials proposed, and r²SCAN+rVV10, optB88-vdW and RPBE are single points on those structures. optB88-vdW is close kin to rev-vdW-DF2, so their agreement shows little. RPBE has no dispersion, so it binds large fragments too weakly, to the slab and to each other. A star marks what is adsorbed. Energies are electronic, with no zero-point energy unless they say so. PET-MAD ran with D3 dispersion. The slab is Al32Rh32, with its lowest 32 atoms held, in a cell of 1.01 nm² by 25 Å, with a dipole correction. Its k-mesh is 2×2 shifted for structures and 3×3 for energies, which are extrapolated from a Gaussian smearing of 0.2 eV. Each energy had a search for lower electronic states. rev-vdW-DF2's also tested for a magnet, and the other methods have spin only where it found one. In a bond or a structure the slab's atoms are marked (s) and the layer's (l), and z is from the slab's highest atom under the layer alone. Atoms count as bonded within 1.22 times the sum of their covalent radii plus 0.1 Å, and hollows of different stacking aren't told apart. Wavenumbers are with the slab held still, so by the reduced mass the stretch of a bond to one of its atoms is too low, by up to about half where that atom is much the lighter. The layer is held still too, so the stretch of a heavy atom's bond to one of its light atoms can be several times too low. The layer's copies are spectators, and whatever the equation names is added to them. Every structure has that same count, which stay whole on the slab but are arranged anew, and its energy is taken against the layer alone, as its own search arranged it, which needn't be the lowest way. What is added can squeeze the spectators into the rest of a small cell, which can cost more than on a wide face at this coverage. Only a metal atom that is added, bare or in a complex, may bond to spectators, and not if one of its ligands is their like. Any other bond to one counts as another species, and so as another step. Whether such a layer would form, or last at a process's temperature, isn't tested here. Each reactant and product is at its lowest found, in a cell of its own with the whole layer. But AlI3* was sought by landing the free molecule, so a lower form may lie behind a barrier. A path may pass through such a form, and the values still count from the given one.", "the_layer_alone_in_rev-vdW-DF2": {"copies_by_their_bonds": {"I to 1 Al and 2 Rh": 3, "I to 1 Al and 1 Rh": 2}}, "search": "The learned potential PET-MAD began 18 scans and 40 guesses with the bonds half made, tried tops in 64 further arrangements of the spectators, and refined the lowest. DFT tried 1 of its lowest paths, and a lower one may exist. Moves between sites, of the spectators too, are taken to be faster than the step.", "known_errors": ["Against 15 barriers of small molecules on Ru, Rh, Ir and NiAl, derived from measurements (three are those of functionals that match molecular beams, one of them RPBE), the mean absolute error was 0.41 eV (46% of the mean size) in rev-vdW-DF2, 0.50 (55%) in r²SCAN+rVV10, 0.35 (39%) in optB88-vdW and 0.16 (18%) in RPBE. On average rev-vdW-DF2 put the 7 from the gas 0.56 eV (77%) too low, the 5 splittings on the surface 0.29 eV (31%) too low and the 3 recombinations 0.28 eV (22%) too high. In rev-vdW-DF2, 29 differences between them of over 0.2 eV (0.87 on average) were 58% off, and 86% had the right sign. So rev-vdW-DF2 missed our pass mark (0.2 eV and 25%, with differences under 50% off and 85% right in sign). RPBE met it. Trends between faces are barely tested. No measured case had a halogen, a precursor or a large ligand, or was on Mo or a silicide.", "In all 26 whole reactions that were checked against tabulated enthalpies (of metal halides, carbonyls and RuO₄), all four methods put the way from the gaseous precursor to the film too far uphill, by a mean 1.6 to 1.9 eV a molecule (47% to 57% of the mean size). Their spread doesn't show this error, and how it's shared among the steps is unknown.", "That check is of clean faces. Among spectators only two values were checked, water's binding among O on Ru and CO's barrier to burning among O on Rh (with 0.44 of a layer, against the measured 0.5), and the mean absolute error was 0.18 eV (20% of the mean size) in rev-vdW-DF2, 0.33 (37%) in r²SCAN+rVV10, 0.18 (21%) in optB88-vdW and 0.27 (30%) in RPBE. These are too few for a pass.", "A lower arrangement may exist. A fragment that is no step's reactant has seldom had such a start.", "Of 161 random states and tops on covered faces, a search twice as long from another seed found one lower by over 0.1 eV for 29 (18%), by 1.12 eV at most, and only a higher one for 25. It found one for 1 of the 2 that had none.", "In 14 random cases with no spin in the narrower cells, VASP's r²SCAN+rVV10 gave the saddles' heights over their two ends within 0.008 eV of this program's on average (1.0% of their mean size), and 0.04 eV at worst."], "outcome": "On the lowest proposed path DFT found no saddle, and its products relaxed straight back to the reactants. The path may rise further, so the barrier is a lower bound for it. The top is no stationary point: DFT relaxed it with its reacting coordinates held where PET-MAD's path was highest, and with springs on any other bond within the adsorbate that was about to part.", "top_above_the_reactants_eV": {"covered": {"rev-vdW-DF2": 0.39, "r²SCAN+rVV10": 0.29, "optB88-vdW": 0.43, "RPBE": 0.48, "range": "0.19 eV, 48% of their mean size (0.14 eV without RPBE)"}}, "top_above_the_free_molecule_eV": {"covered": {"rev-vdW-DF2": -0.25, "r²SCAN+rVV10": -0.32, "optB88-vdW": -0.22, "RPBE": 1.88, "range": "2.20 eV, 330% of their mean size (0.10 eV without RPBE)", "signs": "differ, but only by RPBE's"}}, "rates": {"about": "By transition-state theory, at kT/h over the highest in free energy of the top and the two sides, with no tunnelling, diffusion or count of equivalent paths. Where two fragments meet, a constant is per site, and is to be multiplied by both coverages. The adsorbate's atoms vibrate harmonically on a rigid slab, with imaginary modes and those under 50 cm⁻¹ raised to that, which understates the entropy of what is loosely bound. They leave out the layer's own vibrations and the entropy of its arrangements. The products apart have no energy here, so no rise to them is counted.", "°C": [200, 300, 400], "forward": {"rev-vdW-DF2_zero_point_change_to_the_top_eV": -0.01, "rev-vdW-DF2_prefactor_over_the_top_at_300_°C_per_s": "3.6e+12", "log10_rate_constant_per_s": {"rev-vdW-DF2": [8.5, 9.2, 9.7], "r²SCAN+rVV10": [9.5, 10.0, 10.4], "optB88-vdW": [8.0, 8.8, 9.4], "RPBE": [7.5, 8.4, 9.0], "range": [2.0, 1.6, 1.4], "range_without_RPBE": [1.5, 1.2, 1.0]}}, "from_the_gas": {"about": "Of an ideal gas that is trapped at every collision, and then either leaves or takes this step, on 15 sites a nm². It assumes a free way to where the path begins, which may be a ready hole in the layer, so the real chance may be orders of magnitude lower.", "collisions_per_site_and_s_at_10_Pa": [4000.0, 3600.0, 3400.0], "log10_chance_per_collision_if_the_way_in_is_free": {"rev-vdW-DF2": [-2.9, -3.2, -3.4], "r²SCAN+rVV10": [-2.2, -2.6, -2.8], "optB88-vdW": [-3.3, -3.5, -3.6], "RPBE": [-25.7, -22.0, -19.4], "range": [23.5, 19.4, 16.6], "range_without_RPBE": [1.1, 0.9, 0.8]}}}, "in_rev-vdW-DF2": {"apart": {"AlI3*": "Al to 1 Rh; I to 1 Al (×2)", "I*": "I to 1 Al and 1 Rh"}, "along_the_path": {"before": {"eV_against_the_top_on_the_structures_mesh": 0.01, "parting_Al1–I3_Å": 3.54, "bonded": "Al to 1 Rh; I to 1 Al and 2 Rh"}, "top": {"eV_against_the_top_on_the_structures_mesh": 0.0, "parting_Al1–I3_Å": 3.32, "bonded": "Al to 1 Rh; I to 1 Al and 2 Rh"}}, "at_the_top": {"bonds_to_the_slab_Å": {"Al1–Rh(s)": [2.41], "I3–Al(s)": [2.68], "I3–Rh(s)": [3.07, 3.15]}, "own_bonds_Å": {"Al1–I2": 2.58, "Al1–I4": 2.58}, "bader_charge_e": 0.01, "bader_charges_e": {"Al1": 1.8, "I2": -0.67, "I3": -0.45, "I4": -0.67}, "work_function_eV": {"the_layer_alone": 4.95, "with_it": 5.22}, "wavenumbers_cm-1": "12 30 43 51 55 60 81 88 105 114 295 351", "to_the_nearest_spectators_Å": ["I3–I(l) 3.61", "I3–I(l) 3.64", "I3–I(l) 3.69"], "structure_Å": "Al1 0.00 0.00 2.22; I2 2.00 0.38 3.80; I3 -1.61 2.90 2.36; I4 -1.85 -0.63 3.91; Rh(s) 0.07 -0.07 -0.19; Al(s) -0.71 2.32 -0.10; Rh(s) -1.63 4.83 -0.13; Rh(s) -3.35 2.32 -0.10; I(l) -5.03 1.78 2.25; I(l) -1.61 6.54 2.25; I(l) 1.96 3.82 2.14"}}, "notes": ["On the clean face's lowest proposed path DFT found no saddle, as it only falls towards the products, so there is no top to compare.", "In RPBE the reactant lies above the free molecule at this structure, so barriers and rates from that state mean little there."], "doubts": ["The barrier to getting through the layer from the gas has no estimate here, and may be what limits this step.", "Some of these results are doubtful; see the notes after them."], "notes_on_the_results": {"doubts": ["In rev-vdW-DF2 2 of 4 starts of AlI3* didn't stay as they were. The lowest of those bonded to a spectator, or changed or pushed off one, 0.10 eV above the given state.", "In rev-vdW-DF2 3 of 4 starts of AlI3* on the clean face didn't stay as they were. The lowest of those became AlI2* + I*, 0.26 eV below the given state, which may be short-lived.", "On PET-MAD 93 of 112 starts of AlI3* on the clean face broke up, so it may split as it lands. Its state is only the lowest that stayed whole."]}, "run_times": ["a search for a fragment's layers with the learned potential PET-MAD (74 atoms): 1,069 s on 16 vCPUs (AMD EPYC).", "anneals by molecular dynamics, and relaxations with a learned potential, and not DFT (69 atoms): 113 s on one shared H100.", "relaxations with a learned potential, and not DFT (69 atoms): 1 s on one shared H100.", "rev-vdW-DF2 relaxation of a slab in our DFT code, 5 runs (69 atoms): 44 to 192 s each on 16 vCPUs (AMD EPYC, Intel Xeon).", "rev-vdW-DF2 single point on a slab in our DFT code, with a search for lower electronic states, 4 runs (69 to 73 atoms): 31 to 428 s each on 16 vCPUs (AMD EPYC, Intel Xeon).", "a search for a fragment's poses with the learned potential PET-MAD (68 atoms): 393 s on 16 vCPUs (AMD EPYC).", "a search for a step's saddles with the learned potential PET-MAD, 2 runs (68 to 73 atoms): 464 to 479 s each on 16 vCPUs (AMD EPYC, Intel Xeon).", "a search for a fragment's poses among spectators with the learned potential PET-MAD (73 atoms): 263 s on 16 vCPUs (AMD EPYC).", "rev-vdW-DF2 search for a saddle and its ends in our DFT code, with the learned potential PET-MAD choosing the steps (73 atoms): 1,172 s on 16 vCPUs (Intel Xeon).", "r²SCAN+rVV10 single point on a slab in our DFT code, with a search for lower electronic states, 2 runs (69 to 73 atoms): 77 to 318 s each on 16 vCPUs (AMD EPYC, Intel Xeon).", "optB88-vdW single point on a slab in our DFT code, with a search for lower electronic states, 2 runs (69 to 73 atoms): 33 to 51 s each on 16 vCPUs (AMD EPYC, Intel Xeon).", "RPBE single point on a slab in our DFT code, with a search for lower electronic states, 2 runs (69 to 73 atoms): 40 to 84 s each on 16 vCPUs (Intel Xeon).", "rev-vdW-DF2 force constants of an adsorbate by finite differences in our DFT code (73 atoms): 380 s on 16 vCPUs (Intel Xeon)."]}